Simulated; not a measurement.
{"formula": "PaS2", "space_group": "P-62m", "property": "relaxed structure and formation energy", "method": {"name": "r²SCAN", "program": "dft", "known_error": "On compounds of Pa to Cm in our tests, with or without rVV10, it missed over 50 measured formation enthalpies by 0.07 to 0.08 eV per atom and 147 volumes by 2.2% on average. Its competing phases and elements may have used any of our builds. Put on one zero, their energies agreed within 0.13 meV per atom in nine of ten, but about one magnetic run in fifty ended in another state."}, "notes": ["A learned potential took the relaxation's first steps, and DFT finished it. No distortion of lower symmetry was looked for, except any that an order of spins or orbitals brings, so the crystal may be unstable against one.", "The values with spin–orbit coupling rest on a further run, with no atom moved and the spins started along c. All the others leave it out. With Pa to Cm we haven't tested the coupling's effect on the formation energy against measurement, and it can differ much between functionals and between programs.", "The hull is built from a list of measured and predicted phases of these elements, in the same method. Most of those were relaxed by a learned potential and then loosely by DFT, which in a few left the potential's cell as it was.", "In our tests the cohesive energies of Th to Cm missed by up to 1 eV per atom.", "The states at the Fermi level are averaged over about 0.1 eV.", "A label such as Pa1 counts that element's sites, in the structure's order.", "The formation energy is relative to tetragonal Pa and orthorhombic S₈.", "Few compounds of Pa have been made, so a missing competing phase is likelier than usual.", "A partly filled 5f shell has several states in r²SCAN, and a calculation can end in one that is up to 0.1 eV per atom above the lowest, with another gap and another ranking of the magnetic orders.", "The moments on protactinium are the spins alone, without the orbital moment, which opposes the spin and is usually as large or larger. The real moments on protactinium, and their order, may be quite different, or they may vanish.", "Protactinium has no stable isotope, so this crystal is radioactive.", "r²SCAN puts the filled 5f levels of protactinium too high and the empty ones too low, which can close a gap.", "r²SCAN can give a metal moments that are too large, or that the real one lacks, and can choose the wrong order."], "caution": "Some of these results are doubtful; see the notes after them.", "values": {"formation_energy_eV_per_atom": -1.916, "energy_above_hull_meV_per_atom": 0, "cohesive_energy_eV_per_atom": 6.01, "band_gap_eV": 0.0, "states_at_fermi_level_per_eV_per_atom": 0.31, "unenhanced_sommerfeld_coefficient_mJ_per_K2_per_mol_of_atoms": 0.72, "density_g_per_cm3": 7.84, "volume_Å3_per_atom": 20.85, "magnetic_order": "antiferromagnetic", "kind_of_order_is_decided_in_this_method": false, "net_moment_μB_per_formula_unit": 0.0, "formation_energy_with_spin_orbit_eV_per_atom": -1.921, "band_gap_with_spin_orbit_eV": 0.0, "states_at_fermi_level_with_spin_orbit_per_eV_per_atom": 0.41, "dimensions_of_bonding": 3, "is_polar": false, "nearest_neighbours_Å": {"Pa–S": 2.77}, "neighbours": {"Pa1": "9 S (6 at 2.77 and 3 at 2.97 Å) [PaS₉ tricapped trigonal prism]", "Pa2": "9 S (3 at 2.77 and 6 at 3.00 Å)", "S1": "5 Pa (1 at 2.97 and 4 at 3.00 Å)", "S2": "4 Pa at 2.77 Å"}, "shortest_distances_of_other_pairs_Å": {"Pa–Pa": 3.98}, "lowest_mixture_of_other_formulas": [{"formula": "Pa7S12", "space_group": "P-6", "share_of_atoms": 0.576, "formation_energy_eV_per_atom": -1.924, "structure_is_by_analogy": true}, {"formula": "Pa2S5", "space_group": "C2/c", "share_of_atoms": 0.424, "formation_energy_eV_per_atom": -1.766, "structure_is_from": "Alexandria"}], "energy_above_that_mixture_meV_per_atom": -59}, "structure": {"cell": {"a": 7.377, "c": 3.982}, "sites": [["Pa", "1a", 0, 0, 0], ["Pa", "2d", "1/3", "2/3", 0.5], ["S", "3f", 0.403, 0, 0], ["S", "3g", 0.7396, 0, 0.5]], "relaxed_in": "r²SCAN", "before_relaxation": {"source": "a guess, made by putting other elements into another crystal's structure, and relaxing or resizing it with learned potentials", "space_group": "P-62m", "cell": {"a": 7.333, "c": 4.021}, "sites": [["Pa", "1a", 0, 0, 0], ["Pa", "2d", "1/3", "2/3", 0.5], ["S", "3f", 0.4037, 0, 0], ["S", "3g", 0.7432, 0, 0.5]]}}, "notes_on_the_results": {"notes": ["Through its 9 S, Pa1 shares faces with 2 Pa, and edges with 12 Pa. Through its 9 S, Pa2 shares faces with 5 Pa, edges with 6 Pa, and corners with 6 Pa.", "Another structure of this formula, one built by analogy with a form of US₂, in space group Pnma, lies 8 meV per atom above the crystal.", "The relaxed crystal is itself among the listed phases, one built by analogy with a form of US₂.", "The magnetic order is undecided, since the lowest states are too close to rank with confidence.", "With spin–orbit coupling any gap is at most 0.01 eV."]}, "run_times": {"relaxation_and_ground_state": ["The learned potential PET-MAD, first guess at the structure, which DFT may not use (9 atoms): 21 s on 4 vCPUs (AMD EPYC).", "r²SCAN single point, 8 runs (9 atoms, spin-polarised): from 49 s (96 k-points) to 3.7 min (637 k-points) on 4 vCPUs (Intel Xeon), summing to 13 min.", "r²SCAN single point (18 atoms, 5×5×5 k-mesh, spin-polarised, light settings): 42 s on 16 vCPUs (Intel Xeon).", "r²SCAN relaxation, 3 runs (spin-polarised): from 53 s (9 atoms, 250 k-points, 6 steps) to 5.3 min (18 atoms, 294 k-points, 4 steps) on 16 vCPUs (Intel Xeon), summing to 9.2 min.", "r²SCAN single point, 3 runs (9 atoms): from 16 s (225 k-points, light settings) to 54 s (624 k-points, spin-polarised) on 4 vCPUs (Intel Xeon), summing to 1.7 min.", "r²SCAN single point, 7 runs (18 atoms, spin-polarised): from 10 s (5×5×5 k-mesh, light settings) to 51 s (180 k-points, light settings) on 16 vCPUs (Intel Xeon), summing to 3.8 min.", "r²SCAN single point with band energies (18 atoms, 312 k-points, bands at 142 k-points, spin-polarised): 5.3 min on 16 vCPUs (Intel Xeon).", "r²SCAN single point with density of states (18 atoms, 48 k-points, 384-point k-mesh for the density of states, spin-polarised): 97 s on 16 vCPUs (Intel Xeon).", "r²SCAN+SOC single point with density of states (18 atoms, 48 k-points, 384-point k-mesh for the density of states): 12 min on 16 vCPUs (Intel Xeon).", "r²SCAN+SOC single point with band energies (18 atoms, 48 k-points, bands at 13 k-points): 38 s on 16 vCPUs (AMD EPYC).", "Together these used 9.8 vCPU-hours."]}}